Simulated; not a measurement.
{"formula": "PdCu2Au3In3", "space_group": "P-62m", "property": "Bader charges", "method": {"name": "r²SCAN, with Bader's analysis of the density", "program": "our DFT code", "known_error": "In our tests on over 100 crystals, our DFT code's and VASP's mean charges of an element differed by 0.01 e in the median, and by about 0.3 e at most, in perchlorates, where our DFT code's match a calculation with all the electrons."}, "notes": ["A Bader charge is not an oxidation state: in a salt it's usually smaller, and in an alloy it also counts how the atoms share the space.", "Our own script averages the atoms' charges, and gives any maximum of the density on a bond between two like atoms of a non-metal or metalloid to those atoms.", "Electrons between the atoms, as in an electride, count as an atom's unless the density has a maximum there.", "The values leave out spin–orbit coupling."], "values": {"mean_charges_e": {"Pd": -0.58, "Cu": 0.13, "Au": -0.58, "In": 0.69}, "mean_basin_volumes_Å3": {"Pd": 17.6, "Cu": 13.0, "Au": 21.1, "In": 16.2}}, "structure": {"cell": {"a": 7.622, "c": 3.09}, "sites": [["Pd", "1a", 0, 0, 0], ["Cu", "2d", "1/3", "2/3", 0.5], ["Au", "3f", 0.3909, 0, 0], ["In", "3g", 0.7076, 0, 0.5]], "relaxed_in": "r²SCAN", "starting_structure": "a calculated one from the Alexandria database"}, "ground_state": {"method": "r²SCAN", "program": "our DFT code", "energy_above_hull_meV_per_atom": 106, "magnetic_order": "none"}, "run_times": {"this_property": ["Our DFT code, r²SCAN single point with Bader charges (9 atoms, 784 k-points): 34 s on 4 vCPUs (AMD EPYC)."]}}